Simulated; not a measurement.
{"formula": "NbCoB", "space_group": "P-62m", "property": "electric field gradients and quadrupole couplings", "method": {"name": "r²SCAN", "program": "dft", "known_error": "In our tests on 74 crystals, none a known magnet or with a U, 83 quadrupole couplings lay typically 10% from the measured ones, but small ones can be far off, and in four salts with nearly degenerate d orbitals Fe's Mössbauer splittings were mostly 1.6 to 3 times too large."}, "notes": ["The gradients are for atoms at rest. Vzz is the tensor's principal value of largest size. A coupling is the size of eQVzz/h, for the isotope's tabulated quadrupole moment Q (Stone, IAEA, INDC(NDS)-0833, 2021). A site's number counts its element's sites in the structure's order.", "The gradients are those of the magnetic state, whose order, uneven filling of the orbitals or slight distortion can give a site a gradient or an asymmetry that the structure's symmetry forbids. Where it makes a site's atoms differ, the largest is given. An NQR line leaves out the hyperfine field of that order, which would split it.", "The remaining notes are on the crystal's structure and ground state.", "r²SCAN puts the magnetic metals Cr, Fe and Co too low in energy beside many of their compounds, so one that has been made can seem unstable, most of all where that element is among its competing phases.", "r²SCAN can give a metal moments that are too large, or that the real one lacks, and can choose the wrong order."], "caution": "Some of these results are doubtful; see the notes after them.", "structure": {"cell": {"a": 5.972, "c": 3.204}, "sites": [["Nb", "3f", 0.4106, 0, 0], ["Co", "3g", 0.7566, 0, 0.5], ["B", "1a", 0, 0, 0], ["B", "2d", "1/3", "2/3", 0.5]], "relaxed_in": "r²SCAN", "starting_structure": "a guess, made by putting other elements into another crystal's structure, and relaxing or resizing it with learned potentials"}, "values": {"sites": {"Nb": {"Vzz_1e21_V_per_m2": 2.14, "asymmetry": 0.23, "isotope": "93Nb", "quadrupole_coupling_size_MHz": 16.6, "highest_NQR_line_MHz": 2.75}, "Co": {"Vzz_1e21_V_per_m2": 1.98, "asymmetry": 0.02, "isotope": "59Co", "quadrupole_coupling_size_MHz": 20.1, "highest_NQR_line_MHz": 4.3}, "B1": {"Vzz_1e21_V_per_m2": 0.05, "asymmetry": 0.0, "Vzz_axis": "along c", "isotope": "11B", "quadrupole_coupling_size_MHz": 0.046, "highest_NQR_line_MHz": 0.023}, "B2": {"Vzz_1e21_V_per_m2": -0.28, "asymmetry": 0.0, "Vzz_axis": "along c", "isotope": "11B", "quadrupole_coupling_size_MHz": 0.278, "highest_NQR_line_MHz": 0.139}}}, "ground_state": {"method": "r²SCAN", "program": "dft", "energy_above_hull_meV_per_atom": 9, "magnetic_order": "antiferromagnetic"}, "notes_on_the_results": {"notes": ["By Löwdin's projections, B1's p orbital along the axis of Vzz holds 0.95 electrons, and the two across it 0.97 each on average; B2's p orbital along the axis of Vzz holds 0.92 electrons, and the two across it 0.94 each on average. These counts move charge from anions to cations, so they compare only between sites with like neighbours, and to about 0.03 electron. In our tests an imbalance of under 0.2 electron followed the gradient poorly.", "At Nb and Co, a coarser mesh of k-points may change the gradient by up to a quarter, or by 0.04 × 10²¹ V/m² where it is small.", "The remaining notes are on the crystal's structure and ground state.", "Against the structure on which the magnetic orders were first compared, the lowest one's relaxation strains the crystal by up to 1.8%."]}, "run_times": {"this_property": ["r²SCAN single point with electric field gradients, 2 runs (18 atoms, spin-polarised): 28 s (648 k-points) and 43 s (1,210 k-points) on 16 vCPUs (AMD EPYC).", "r²SCAN single point (18 atoms, 648 k-points, spin-polarised): 36 s on 16 vCPUs (AMD EPYC).", "Together these used 29 vCPU-minutes."]}}